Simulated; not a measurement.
{"formula": "SrRhGe", "space_group": "P2_13", "property": "electric field gradients and quadrupole couplings", "method": {"name": "r²SCAN", "program": "dft", "known_error": "In our tests on 74 crystals, 83 quadrupole couplings of various elements lay typically 10% from the measured ones, and within 25% four times in five, though small ones can be far off."}, "notes": ["The gradients are for atoms at rest. Vzz is the tensor's principal value of largest size. A coupling is the size of eQVzz/h, for the isotope's tabulated quadrupole moment Q (Stone, IAEA, INDC(NDS)-0833, 2021)."], "caution": "Some of these results are doubtful; see the notes after them.", "values": {"sites": {"Sr": {"Vzz_1e21_V_per_m2": -0.67, "asymmetry": 0.0, "isotope": "87Sr", "quadrupole_coupling_size_MHz": 4.96, "highest_NQR_line_MHz": 0.827}, "Rh": {"Vzz_1e21_V_per_m2": 3.23, "asymmetry": 0.0}, "Ge": {"Vzz_1e21_V_per_m2": 11.3, "asymmetry": 0.0, "Vzz_axis": "along ⟨111⟩", "isotope": "73Ge", "quadrupole_coupling_size_MHz": 53.3, "highest_NQR_line_MHz": 8.89}}}, "structure": {"cell": {"a": 6.585}, "sites": [["Sr", "4a", 0.1075, 0.1075, 0.1075], ["Rh", "4a", 0.8368, 0.8368, 0.8368], ["Ge", "4a", 0.4084, 0.4084, 0.4084]], "relaxed_in": "r²SCAN", "starting_structure": "a calculated one from the Alexandria database"}, "ground_state": {"method": "r²SCAN", "program": "dft", "energy_above_hull_meV_per_atom": 49, "magnetic_order": "none"}, "notes_on_the_results": {"notes": ["Among the atoms of Ge, Vzz lies along 4 different directions.", "By Löwdin's projections, Ge's p orbital along the axis of Vzz holds 0.94 electrons, and the two across it 0.97 each on average. These counts move charge from anions to cations, so they compare only between sites with like neighbours, and to about 0.03 electron. In our tests an imbalance of under 0.2 electron followed the gradient poorly.", "At Sr and Rh, a coarser mesh of k-points may change the gradient by up to a quarter, or by 0.04 × 10²¹ V/m² where it is small.", "The remaining notes are on the crystal's structure and ground state.", "The crystal lies 49 meV per atom above another structure of this formula, one from OQMD in space group P4/nmm."]}, "run_times": {"this_property": ["r²SCAN single point with electric field gradients (12 atoms, 686 k-points): 20 s on 16 vCPUs (Intel Xeon).", "r²SCAN single point with electric field gradients (12 atoms, 432 k-points): 43 s on 4 vCPUs (Intel Xeon).", "r²SCAN single point (12 atoms, 432 k-points): 96 s on 4 vCPUs (Intel Xeon).", "Together these used 15 vCPU-minutes."]}}